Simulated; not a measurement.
{"material": "amorphous SiO₂/largely crystalline HfO₂ with an oxide layer of 75% Dy and 25% Sr", "family": "dipole layers between amorphous silica and largely crystalline hafnia", "design": {"dopant": "Dy", "codopant": "Sr", "share": 25}, "added_cations_1e14_per_cm2": {"Dy": 5.44, "Sr": 1.81}, "method": "Learned potentials made this structure. NEP89 quenched the two films, and PET-MAD relaxed them, and then, with every mass set to 25 u, melted the middle of the stack at 5000 K, held it at 3200 K for 4.5 ps, cooled it to 1400 K in 9 ps and then to 100 K, and relaxed it. r²SCAN in our DFT code at 500 eV (PAW, Γ point, dipole correction) then relaxed it for up to 12 steps, towards 0.12 eV/Å. Atoms tagged 0 stayed where the potentials put them, and those tagged 2 moved as one body. The undoped stacks' and crystalline oxides' values were calculated beforehand in our DFT code, with the same PAW files. A threshold shift is the vacuum step of a blank, which is the same stack with a layer of HfO₂, less this stack's. The learned potential is poor for open 4f shells, so it melted Y in place of Dy, and only the DFT relaxation tells the two apart. There Dy is trivalent, with its 4f electrons held in the core, so their levels are left out of the gap.", "check_against_measurements": "This method missed its check: for six elements, differences between mean shifts were 0.32 V off, where 0.25 was allowed and predicting no change gives 0.44. That supports a large change's direction, and not its size. The other quantities are unchecked. Measured with Dy alone, in other stacks: about −0.25 V from a 1 nm cap, of which an unknown share reached the interface (Van Elshocht et al., Journal of Vacuum Science and Technology B 27, 209, 2009). Measured with Sr alone, in other stacks: the most negative of five caps of unknown dose (Kirsch et al., Applied Physics Letters, 2008), whose shifts were 0.25 to 0.6 V in size (Sivasubramani et al., VLSI Symposium 2007).", "limits": "There is no silicon channel, gate metal or fixed charge, and the layer was put at the interface by hand. The potentials have no explicit long-range electrostatics. PET-MAD's energies favour large dipoles more than r²SCAN's do, so it probably exaggerates differences between layers. The slab's free faces can set its gap. The melt's height is fixed by an assumed volume for each oxide, which the added thickness mostly repeats.", "note": "This is one small glass. Its step scatters from glass to glass by 0.6 to 1.2 V, depending on the layer, so only the mean of many is a prediction. A state's shares are as our DFT code divides it among the atoms, and another division would give other shares.", "caution": "Some of these results are doubtful; see the notes after them.", "zero_of_the_shifts": "The blank only adds HfO₂ to HfO₂, which should shift nothing, yet its vacuum step lies 0.26 ± 0.05 V from that of the stack with no layer, for an unknown cause. So the zero of these shifts is unsure by about that much, and those from the blank were mostly more negative than the measured ones.", "threshold_shift_of_all_cells_V": {"mean": -0.654, "standard_error": 0.077, "cells": 128, "mean_from_the_stack_with_no_layer": -0.39}, "r2SCAN": {"vacuum_step_hafnia_less_silica_eV": 1.284, "slab_gap_eV": 2.486, "highest_filled_state_shares": {"O": 0.96, "Si": 0.0, "Hf": 0.04, "Dy": 0.0, "Sr": 0.0}, "lowest_empty_state_shares": {"O": 0.57, "Si": 0.4, "Hf": 0.0, "Dy": 0.01, "Sr": 0.01}, "threshold_shift_V": -2.574, "largest_force_left_eV_per_angstrom": 0.118, "dopants": {"Dy": {"effective_coordination_number": 5.55, "oxygen_bond_angstrom": 2.268, "share_of_its_oxygens_on_Si": 0.42, "share_of_its_oxygens_on_Hf": 0.69}, "Sr": {"effective_coordination_number": 5.03, "oxygen_bond_angstrom": 2.534, "share_of_its_oxygens_on_Si": 0.91, "share_of_its_oxygens_on_Hf": 0.27}}, "Si_O_Si_bridges": 40, "oxygens_on_one_Si": 15, "O_O_bonds": 0}, "structure_from_the_learned_potentials": {"cell_angstrom": [10.5, 10.5, 29.0], "elements": "O O O Si O Si Si Si Si O O O Si O O Si O O Si O Si O O Si O Si O Si O Si O O O O O Si O O Si O Si O O O O O O Si O O O O O O O Si O Si Si Si Si O Si O O O O O Si O O O O Hf O Hf Hf O O O O O O O O O Hf Hf O O O Hf O Hf O O O O Hf O Hf O O O Hf O Hf Hf O O O O Hf Hf Hf O Hf Hf O Hf O O O Hf Hf Hf O O O Hf O Hf O O O O O O O O Hf O O O Dy Dy O O O O Sr Dy O O Dy Sr Dy O O O O O Dy", "tags": "1010011110010111110000110000100011111101010100100001000111101011010101002212212212222111212111222221221121112122122111121111221212211121211112221111111111111111111", "positions_angstrom": [[3.282, 3.501, 10.429], [8.64, 5.703, 7.518], [2.145, 9.805, 9.189], [5.654, 4.928, 6.708], [6.681, 10.021, 8.817], [5.344, 0.308, 8.469], [8.352, 5.418, 16.042], [3.211, 3.379, 12.067], [1.944, 3.406, 9.51], [6.353, 4.644, 8.154], [8.553, 8.902, 7.399], [7.105, 5.524, 17.076], [1.719, 0.686, 8.499], [5.877, 4.824, 14.396], [7.545, 6.335, 11.97], [8.875, 0.382, 11.408], [2.252, 2.112, 12.398], [0.022, 2.88, 13.548], [2.967, 1.622, 5.93], [2.766, 3.223, 5.618], [8.082, 9.222, 8.897], [2.188, 3.916, 7.987], [7.833, 7.737, 9.63], [0.828, 1.561, 12.988], [8.873, 7.211, 5.37], [7.969, 4.474, 8.364], [9.904, 9.843, 5.358], [2.728, 4.519, 6.572], [4.275, 3.023, 15.277], [0.227, 0.651, 5.899], [0.451, 7.987, 6.74], [4.494, 1.259, 5.436], [6.687, 2.313, 14.222], [9.012, 10.082, 9.924], [8.228, 4.902, 9.914], [3.344, 8.83, 8.68], [1.414, 1.871, 9.536], [2.601, 4.741, 12.681], [8.563, 2.838, 5.976], [1.105, 0.432, 14.103], [8.208, 5.837, 5.947], [7.939, 1.655, 11.425], [2.876, 1.287, 7.524], [5.381, 9.614, 12.296], [8.455, 3.114, 7.59], [5.592, 3.574, 5.842], [8.588, 4.101, 15.069], [9.53, 8.482, 6.186], [0.432, 0.506, 7.515], [6.58, 5.996, 5.9], [1.726, 0.815, 5.237], [1.998, 6.616, 10.947], [4.114, 5.325, 6.834], [0.811, 6.047, 8.526], [7.326, 1.817, 5.561], [8.3, 6.476, 10.569], [4.173, 8.487, 10.075], [4.816, 9.71, 10.879], [2.712, 6.37, 12.454], [1.43, 6.865, 7.274], [5.368, 3.287, 14.139], [1.761, 5.754, 6.123], [0.77, 5.929, 10.146], [0.799, 4.298, 10.277], [8.563, 4.352, 5.291], [4.719, 3.12, 12.637], [5.712, 1.647, 7.675], [4.392, 9.679, 7.765], [5.797, 2.002, 6.104], [8.402, 9.82, 12.565], [2.737, 7.598, 7.904], [9.898, 2.016, 5.595], [8.275, 2.993, 21.949], [9.748, 9.992, 23.334], [1.8, 8.203, 20.137], [9.75, 2.992, 23.334], [1.911, 8.242, 22.231], [8.843, 7.853, 17.88], [0.544, 4.74, 23.701], [3.024, 6.492, 21.946], [4.242, 6.811, 12.474], [5.745, 6.494, 21.752], [8.603, 1.243, 23.762], [3.352, 4.742, 23.76], [8.273, 6.495, 21.95], [4.65, 10.466, 18.076], [2.525, 2.992, 19.271], [3.287, 6.661, 19.613], [0.544, 8.242, 23.704], [0.653, 3.428, 18.786], [5.744, 9.992, 21.753], [2.545, 10.001, 18.944], [7.169, 4.728, 19.92], [8.323, 8.575, 16.118], [0.498, 2.991, 21.746], [5.792, 1.242, 23.709], [3.026, 2.992, 21.946], [8.604, 8.244, 23.763], [4.498, 2.991, 23.336], [1.625, 5.009, 15.541], [7.162, 1.243, 22.238], [3.351, 1.243, 23.759], [2.384, 1.169, 17.541], [9.283, 6.148, 19.482], [7.163, 4.743, 22.236], [0.623, 9.521, 18.307], [7.192, 6.662, 18.911], [5.854, 9.722, 19.584], [0.495, 9.991, 21.747], [6.396, 8.543, 17.684], [0.496, 6.492, 21.747], [8.605, 4.745, 23.761], [4.839, 9.009, 16.42], [7.16, 8.243, 22.239], [1.913, 4.74, 22.231], [4.993, 0.337, 15.547], [0.192, 3.756, 15.432], [0.172, 7.644, 19.006], [1.723, 6.721, 18.136], [4.495, 9.992, 23.337], [10.266, 2.068, 16.319], [6.853, 1.004, 20.016], [2.602, 4.84, 20.14], [6.36, 2.85, 19.427], [1.912, 1.242, 22.23], [9.749, 6.492, 23.334], [8.275, 2.73, 18.461], [5.793, 4.741, 23.706], [9.663, 5.016, 16.988], [4.496, 6.491, 23.336], [5.748, 2.991, 21.752], [4.264, 1.8, 17.001], [4.256, 7.036, 15.777], [10.312, 8.661, 15.555], [3.351, 8.242, 23.758], [7.094, 8.236, 20.13], [0.544, 1.243, 23.702], [2.781, 9.111, 16.732], [4.997, 6.166, 18.669], [4.123, 8.652, 19.68], [9.468, 4.22, 18.926], [3.023, 9.992, 21.947], [8.272, 9.993, 21.95], [5.792, 8.242, 23.711], [0.838, 0.097, 16.289], [6.028, 6.861, 13.579], [2.15, 1.096, 20.092], [1.827, 7.188, 13.538], [10.463, 0.755, 11.817], [6.446, 8.607, 14.921], [8.238, 3.693, 12.517], [7.983, 2.13, 16.355], [9.934, 6.607, 10.808], [8.335, 6.726, 15.111], [1.97, 7.126, 15.805], [0.101, 8.81, 13.084], [4.809, 5.018, 16.641], [4.726, 0.557, 9.999], [6.048, 2.842, 17.313], [4.483, 2.277, 19.238], [8.124, 0.066, 15.735], [3.337, 3.692, 17.549], [6.667, 0.089, 13.899]]}, "structure_after_r2SCAN": {"cell_angstrom": [10.5, 10.5, 29.0], "elements": "O O O Si O Si Si Si Si O O O Si O O Si O O Si O Si O O Si O Si O Si O Si O O O O O Si O O Si O Si O O O O O O Si O O O O O O O Si O Si Si Si Si O Si O O O O O Si O O O O Hf O Hf Hf O O O O O O O O O Hf Hf O O O Hf O Hf O O O O Hf O Hf O O O Hf O Hf Hf O O O O Hf Hf Hf O Hf Hf O Hf O O O Hf Hf Hf O O O Hf O Hf O O O O O O O O Hf O O O Dy Dy O O O O Sr Dy O O Dy Sr Dy O O O O O Dy", "tags": "1010011110010111110000110000100011111101010100100001000111101011010101002212212212222111212111222221221121112122122111121111221212211121211112221111111111111111111", "positions_angstrom": [[3.366, 3.428, 10.29], [8.64, 5.703, 7.518], [2.145, 9.799, 9.168], [5.654, 4.928, 6.708], [6.681, 10.021, 8.817], [5.345, 0.307, 8.473], [8.589, 5.19, 15.819], [3.4, 3.244, 11.923], [1.962, 3.384, 9.496], [6.353, 4.644, 8.154], [8.553, 8.902, 7.399], [7.315, 5.292, 16.809], [1.719, 0.686, 8.499], [6.067, 4.557, 14.208], [7.63, 6.276, 11.947], [9.079, 0.34, 11.264], [2.478, 1.946, 12.243], [0.262, 2.723, 13.392], [2.967, 1.622, 5.93], [2.766, 3.223, 5.618], [8.082, 9.222, 8.897], [2.188, 3.916, 7.987], [7.856, 7.735, 9.629], [1.048, 1.402, 12.838], [8.873, 7.211, 5.37], [7.969, 4.474, 8.364], [9.904, 9.843, 5.358], [2.728, 4.519, 6.572], [4.444, 2.709, 14.974], [0.227, 0.651, 5.899], [0.451, 7.987, 6.74], [4.494, 1.259, 5.436], [6.898, 2.085, 13.979], [9.133, 10.06, 9.777], [8.287, 4.902, 9.886], [3.351, 8.832, 8.666], [1.391, 1.87, 9.514], [2.808, 4.611, 12.543], [8.563, 2.838, 5.976], [1.311, 0.237, 13.916], [8.208, 5.837, 5.947], [8.203, 1.648, 11.23], [2.876, 1.287, 7.524], [5.413, 9.571, 12.258], [8.455, 3.114, 7.59], [5.592, 3.574, 5.842], [8.823, 3.874, 14.849], [9.53, 8.482, 6.186], [0.432, 0.506, 7.515], [6.58, 5.996, 5.9], [1.726, 0.815, 5.237], [2.103, 6.528, 10.843], [4.114, 5.325, 6.834], [0.811, 6.047, 8.526], [7.326, 1.817, 5.561], [8.353, 6.476, 10.557], [4.171, 8.485, 10.048], [4.801, 9.694, 10.873], [2.893, 6.24, 12.303], [1.43, 6.865, 7.274], [5.57, 3.032, 13.893], [1.761, 5.754, 6.123], [0.814, 5.894, 10.132], [0.822, 4.267, 10.276], [8.563, 4.352, 5.291], [4.938, 2.964, 12.372], [5.712, 1.647, 7.675], [4.396, 9.684, 7.747], [5.797, 2.002, 6.104], [8.575, 9.742, 12.36], [2.737, 7.598, 7.904], [9.898, 2.016, 5.595], [8.561, 2.699, 21.618], [10.035, 9.698, 23.003], [2.094, 7.913, 19.821], [10.036, 2.698, 23.003], [2.197, 7.948, 21.9], [9.095, 7.536, 17.635], [0.83, 4.446, 23.37], [3.31, 6.198, 21.615], [4.413, 6.686, 12.231], [6.031, 6.2, 21.421], [8.889, 0.949, 23.431], [3.638, 4.448, 23.429], [8.559, 6.201, 21.619], [4.901, 10.223, 17.809], [2.74, 2.69, 18.975], [3.528, 6.358, 19.325], [0.83, 7.949, 23.373], [0.891, 3.142, 18.392], [6.03, 9.698, 21.422], [2.797, 9.67, 18.653], [7.426, 4.434, 19.639], [8.53, 8.32, 15.923], [0.784, 2.697, 21.415], [6.079, 0.948, 23.378], [3.313, 2.698, 21.614], [8.89, 7.95, 23.432], [4.784, 2.697, 23.005], [1.877, 4.81, 15.306], [7.448, 0.95, 21.907], [3.637, 0.949, 23.428], [2.605, 0.885, 17.246], [9.532, 5.824, 19.211], [7.449, 4.449, 21.905], [0.84, 9.211, 18.051], [7.447, 6.34, 18.673], [6.127, 9.441, 19.28], [0.781, 9.697, 21.416], [6.684, 8.334, 17.394], [0.782, 6.199, 21.416], [8.891, 4.451, 23.43], [5.075, 8.762, 16.195], [7.446, 7.95, 21.908], [2.2, 4.447, 21.9], [5.194, 0.058, 15.291], [0.442, 3.558, 15.313], [0.408, 7.341, 18.77], [1.932, 6.414, 17.868], [4.781, 9.698, 23.006], [10.452, 1.825, 16.087], [7.102, 0.728, 19.682], [2.816, 4.542, 19.818], [6.575, 2.571, 19.146], [2.198, 0.949, 21.899], [10.035, 6.199, 23.002], [8.489, 2.464, 18.182], [6.079, 4.448, 23.375], [9.879, 4.764, 16.779], [4.782, 6.197, 23.005], [6.034, 2.698, 21.421], [4.473, 1.53, 16.726], [4.508, 6.795, 15.462], [10.532, 8.433, 15.339], [3.637, 7.948, 23.427], [7.376, 7.956, 19.812], [0.83, 0.949, 23.37], [3.033, 8.823, 16.556], [5.23, 5.858, 18.367], [4.412, 8.333, 19.33], [9.713, 3.887, 18.734], [3.309, 9.699, 21.615], [8.558, 9.699, 21.618], [6.078, 7.948, 23.38], [0.97, -0.117, 16.112], [6.073, 6.631, 13.534], [2.405, 0.797, 19.77], [2.023, 7.063, 13.381], [10.679, 0.619, 11.654], [6.682, 8.38, 14.717], [8.457, 3.625, 12.397], [8.194, 1.922, 16.087], [9.995, 6.608, 10.786], [8.6, 6.497, 14.89], [2.161, 6.93, 15.614], [0.254, 8.652, 12.925], [5.02, 4.712, 16.398], [4.719, 0.543, 9.991], [6.244, 2.632, 17.013], [4.703, 2.022, 18.935], [8.362, -0.172, 15.539], [3.529, 3.395, 17.244], [6.888, -0.137, 13.75]]}, "notes_on_the_results": {"known_limit": "Where our DFT code holds a lanthanide's 4f shell in the core, it uses pslibrary's PAW files with an added f projector. That projector was set by agreement with VASP, so a repeat in VASP isn't wholly independent. "}, "run_times": ["melt and quench of 2 cells with the learned potential PET-MAD, 64 runs (163 atoms): 3,008 to 5,317 s each on 4 vCPUs (AMD EPYC, Intel Xeon).", "r²SCAN relaxation in our DFT code, 128 runs (163 atoms): 132 to 800 s each on 16 vCPUs (AMD EPYC, Intel Xeon).", "HSE06 single point in our DFT code, 4 runs (163 atoms): 485 to 1,202 s each on 16 vCPUs (AMD EPYC, Intel Xeon)."]}